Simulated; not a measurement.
{"material": "Pt₃Sn(111) on ZnO(10−10) (wurtzite structure)", "family": "metal films on oxides and halides", "design": {"metal": "Pt3Sn(111)", "substrate": "ZnO(10-10)"}, "interface": "Pt₃Sn(111) on ZnO(10−10) (wurtzite structure)", "metal_structure": "L1₂", "model": "A clean film on a clean face, at 0 K. It is strained to a common cell with at least six of its atoms to a layer, and never to a smaller one or a multiple of that, even where the two lattices match, so it usually meets the face at many different sites. The work of adhesion is the work to part them, or twice the metal's surface energy if that is less. The contact angle follows from it by the Young–Dupré equation.", "method": "r²SCAN+rVV10 with PAW at 450 eV, in the DFT code. The learned potential PET-MAD searched for the face's reconstruction and the film's placing, and DFT relaxed the lowest that it found, with the ceramic's lower half held and the film's outer layers rigid. There is no dipole correction. The metal's surface energy is for the film's own strain, by r²SCAN+rVV10, with its own PAW datasets and a smooth cutoff centred on 570 eV. The crystal was strained in the plane as the film is, and its planes' spacing was relaxed. A slab of eight such planes, with one cell in the plane and so no room to reconstruct, was relaxed along its normal, and counted from that crystal. Left free, its planes had moved sideways by under 0.5 Å. With no strain that method gives 1.71 J/m², against 1.71 at 450 eV in the DFT code. Each material's crystal, the ceramic's surface energy and an insulator's band edges were calculated once beforehand, and aren't among this design's timed runs. The crystals and edges are from the DFT code, and a surface energy whose method isn't given above is from the DFT code.", "check_against_measurements": {"summary": "The work of adhesion was compared with published wetting, mostly read at second hand (Harding 1970, Ogino 1973, Li 1992, Gladkikh 2015, and others). Nearly all is of liquid drops, whose works were divided by 0.78, the median ratio of the liquids' measured tensions to the calculated surface energies. On 46 pairs, changes were 0.73 J/m² off, against 0.84 for predicting none, but changes of substrate alone were no better than predicting none, and Fe, Co and Ni on silica came out about 1 J/m² too low. So the least change is supported only for a change of metal. A single contact angle, fitted to all pairs, does better, at 0.60. Pairs that reacted in the laboratory were left out, though some are allowed here, such as Ti on MgO. The angle was not scored, and the height and the barrier are unchecked. Three pairs that were found later, on Y₂O₃ and BaTiO₃, were missed by 0.4 to 0.6 J/m², and leave those figures nearly as they are. Only 16 of the listed crystals were compared, so the rest are unchecked, as are films of Sb, Bi and compounds.", "properties": {"work of adhesion": {"bar": "missed, with an error in a change of 0.73 J/m² where at most 0.45 was allowed, and 73% of signs right where 80% were needed", "least_change_taken_as_resolved": "0.8 J/m²"}}, "failed": {"a work of adhesion's change between two substrates": "an error in a change of 0.68 J/m², against a bar of 0.45 and 0.60 for predicting no change"}}, "warnings": ["A barrier below about 1 eV may be no barrier at all, since r²SCAN's Fermi level stops near its own conduction edge, which lies up to 0.8 eV below HSE06's.", "The film is perfectly ordered, and none of its elements is let gather at a face. Its contact angle is only formal."], "caution": "Some of these results are doubtful; see the notes after them.", "work_of_adhesion_J_per_m2": 1.46, "work_to_part_J_per_m2": 1.46, "work_to_part_before_sides_relax_J_per_m2": 2.31, "work_to_part_by_PET_MAD_J_per_m2": 0.99, "given_back_as_sides_relax_J_per_m2": {"film": 0.34, "ceramic": 0.51}, "contact_angle_degrees": 82, "metal_surface_energy_J_per_m2": 1.28, "ceramic_surface_energy_mean_of_both_faces_J_per_m2": 1.3, "first_layer_above_highest_ceramic_atom_angstrom": 2.24, "first_layer_to_nearest_ceramic_atom": {"Pt–Zn": {"least_angstrom": 2.59, "mean_angstrom": 2.86, "film_atoms": 6, "film_atoms_near_the_least": 4, "near_means_within_angstrom": 0.35}, "Pt–O": {"least_angstrom": 2.22, "mean_angstrom": 2.98, "film_atoms": 6, "film_atoms_near_the_least": 2, "near_means_within_angstrom": 0.35}, "Sn–Zn": {"least_angstrom": 2.92, "mean_angstrom": 2.96, "film_atoms": 2, "film_atoms_near_the_least": 2, "near_means_within_angstrom": 0.35}, "Sn–O": {"least_angstrom": 2.12, "mean_angstrom": 2.86, "film_atoms": 2, "film_atoms_near_the_least": 1, "near_means_within_angstrom": 0.35}}, "in_the_top_angstrom_of_a_cell_of_the_bare_face": "2 O and 2 Zn", "area_angstrom2": 50.3, "film_principal_strains": [-0.0148, -0.0837], "angle_as_laid_between_film_shortest_in_plane_bond_and_face_shortest_repeat_degrees": 28.2, "k_mesh": [5, 3, 1], "electron_barrier_with_HSE06_edges_eV": 0.55, "ceramic_HSE06_gap_on_its_mesh_eV": 2.56, "barrier_range_over_the_middle_atoms_eV": 0.44, "barrier_definition": "The bulk's HSE06 conduction edge, lined up on the electrostatic potential at the slab's middle atoms, less the slab's r²SCAN+rVV10 Fermi level. The range is the span of those atoms' line-ups. That span is between single sites of a thin, relaxed slab, and isn't the mean's error. In 173 test designs the innermost atoms alone moved the mean by at most about 0.25 eV.", "bulk_HSE06_and_r2SCAN_edges_seconds_on_16_CPUs": 14, "crystals": ["Pt₃Sn is indexed in Pm-3m, with a = 4.010 Å, as DFT relaxed it. It started from the Crystallography Open Database's entry 1523555, which PET-MAD relaxed first."], "structure_relaxed_by_PET_MAD": {"cell_angstrom": [[0.0, 5.195, 0.0], [-9.676, 0.0, 0.0], [0.0, 0.0, 27.43]], "elements": ["Zn", "Zn", "Zn", "O", "O", "O", "Zn", "Zn", "Zn", "O", "O", "O", "Zn", "Zn", "Zn", "O", "O", "O", "Zn", "Zn", "Zn", "O", "O", "O", "Zn", "Zn", "Zn", "O", "O", "O", "Zn", "Zn", "Zn", "O", "O", "O", "Pt", "Pt", "Pt", "Pt", "Pt", "Pt", "Sn", "Sn", "Pt", "Pt", "Pt", "Pt", "Pt", "Pt", "Sn", "Sn", "Pt", "Pt", "Pt", "Pt", "Pt", "Pt", "Sn", "Sn", "Pt", "Pt", "Pt", "Pt", "Pt", "Pt", "Sn", "Sn"], "positions_angstrom": [[-3.228, 0.166, 5.77], [-0.003, 0.166, 5.77], [-6.453, 0.166, 5.77], [-3.225, 1.986, 5.5], [-9.675, 1.986, 5.5], [-6.45, 1.986, 5.5], [-4.837, 2.583, 6.318], [-1.612, 2.583, 6.318], [-8.062, 2.583, 6.318], [-4.84, 4.55, 6.381], [-1.615, 4.55, 6.381], [-8.066, 4.55, 6.381], [-4.838, 0.002, 8.28], [-1.613, 0.002, 8.28], [-8.063, 0.002, 8.28], [-4.838, 1.973, 8.28], [-1.613, 1.973, 8.28], [-8.063, 1.973, 8.28], [-3.226, 2.578, 9.193], [-0.004, 2.579, 9.185], [-6.446, 2.588, 9.214], [-3.223, 4.551, 9.141], [0.0, 4.562, 9.24], [-6.452, 4.573, 9.189], [-3.252, 5.207, 10.972], [-0.009, 5.119, 11.152], [-6.428, 5.241, 11.05], [-3.235, 1.968, 11.066], [-0.01, 1.896, 11.064], [-6.458, 2.013, 11.127], [-4.815, 2.606, 12.137], [-1.597, 2.388, 12.079], [-8.118, 2.59, 11.988], [-4.82, 4.578, 11.908], [-1.699, 4.446, 11.943], [-7.999, 4.553, 11.983], [-9.392, 8.001, 14.387], [-14.362, 5.752, 13.843], [-11.888, 7.112, 14.583], [-16.938, 4.49, 14.036], [-9.695, 5.424, 14.844], [-14.425, 8.386, 14.742], [-11.96, 4.485, 13.968], [-16.682, 6.982, 14.738], [-11.341, 5.248, 17.138], [-15.955, 7.51, 17.272], [-13.672, 3.854, 17.336], [-8.777, 6.432, 17.298], [-11.23, 7.836, 17.257], [-16.189, 4.881, 16.612], [-13.702, 6.369, 16.474], [-8.894, 3.821, 16.936], [-12.711, 7.703, 19.615], [-17.549, 5.105, 19.615], [-10.292, 3.806, 19.615], [-15.13, 6.404, 19.615], [-12.711, 5.105, 19.615], [-17.549, 7.703, 19.615], [-10.292, 6.404, 19.615], [-15.13, 3.806, 19.615], [-9.486, 7.703, 21.93], [-14.323, 5.105, 21.93], [-11.904, 6.404, 21.93], [-16.742, 3.806, 21.93], [-9.486, 5.105, 21.93], [-14.323, 7.703, 21.93], [-11.904, 3.806, 21.93], [-16.742, 6.404, 21.93]]}, "structure_relaxed_by_DFT": {"cell_angstrom": [[0.0, 5.195, 0.0], [-9.676, 0.0, 0.0], [0.0, 0.0, 27.43]], "elements": ["Zn", "Zn", "Zn", "O", "O", "O", "Zn", "Zn", "Zn", "O", "O", "O", "Zn", "Zn", "Zn", "O", "O", "O", "Zn", "Zn", "Zn", "O", "O", "O", "Zn", "Zn", "Zn", "O", "O", "O", "Zn", "Zn", "Zn", "O", "O", "O", "Pt", "Pt", "Pt", "Pt", "Pt", "Pt", "Sn", "Sn", "Pt", "Pt", "Pt", "Pt", "Pt", "Pt", "Sn", "Sn", "Pt", "Pt", "Pt", "Pt", "Pt", "Pt", "Sn", "Sn", "Pt", "Pt", "Pt", "Pt", "Pt", "Pt", "Sn", "Sn"], "positions_angstrom": [[-3.228, 0.166, 5.77], [-0.003, 0.166, 5.77], [-6.453, 0.166, 5.77], [-3.225, 1.986, 5.5], [-9.675, 1.986, 5.5], [-6.45, 1.986, 5.5], [-4.837, 2.583, 6.318], [-1.612, 2.583, 6.318], [-8.062, 2.583, 6.318], [-4.84, 4.55, 6.381], [-1.615, 4.55, 6.381], [-8.066, 4.55, 6.381], [-4.838, 0.002, 8.28], [-1.613, 0.002, 8.28], [-8.063, 0.002, 8.28], [-4.838, 1.973, 8.28], [-1.613, 1.973, 8.28], [-8.063, 1.973, 8.28], [-3.226, 2.584, 9.174], [-0.002, 2.585, 9.182], [-6.449, 2.587, 9.214], [-3.223, 4.548, 9.119], [0.003, 4.565, 9.236], [-6.45, 4.567, 9.171], [-3.234, 5.2, 10.952], [0.025, 5.121, 11.166], [-6.417, 5.239, 11.028], [-3.238, 1.958, 11.026], [0.009, 1.893, 11.044], [-6.47, 2.009, 11.119], [-4.808, 2.588, 12.099], [-1.6, 2.389, 12.003], [-8.118, 2.594, 12.002], [-4.809, 4.557, 11.87], [-1.681, 4.432, 11.896], [-7.964, 4.554, 11.981], [-9.389, 8.063, 14.343], [-14.287, 5.724, 13.806], [-11.863, 7.126, 14.478], [-16.868, 4.481, 14.062], [-9.662, 5.506, 14.802], [-14.395, 8.355, 14.639], [-11.895, 4.488, 13.942], [-16.666, 6.989, 14.67], [-11.34, 5.177, 17.086], [-15.954, 7.518, 17.23], [-13.678, 3.824, 17.25], [-8.785, 6.393, 17.27], [-11.256, 7.76, 17.246], [-16.164, 4.893, 16.635], [-13.681, 6.351, 16.419], [-8.885, 3.782, 16.866], [-12.736, 7.705, 19.571], [-17.574, 5.108, 19.571], [-10.317, 3.809, 19.571], [-15.155, 6.406, 19.571], [-12.736, 5.108, 19.571], [-17.574, 7.705, 19.571], [-10.317, 6.406, 19.571], [-15.155, 3.809, 19.571], [-9.511, 7.705, 21.886], [-14.349, 5.108, 21.886], [-11.93, 6.406, 21.886], [-16.768, 3.809, 21.886], [-9.511, 5.108, 21.886], [-14.349, 7.705, 21.886], [-11.93, 3.809, 21.886], [-16.768, 6.406, 21.886]]}, "notes_on_the_results": {"warnings": ["To fit the cell, the film's area is reduced by over 5%, and it's strained by over 7% in one direction, far more than a thick film would hold. The metal's surface energy is that strained film's. The comparison with measurements used unstrained ones, so it doesn't test this one.", "The work to part, the contact angle and any cap on the work of adhesion are the strained film's too. A thick film or a drop would shed the strain, and its values would need a less strained cell."]}, "run_times": ["search of a film's placings with PET-MAD (68 atoms): 65 s on 16 vCPUs (Intel Xeon).", "r²SCAN+rVV10 relaxation of a slab, 5 runs (32 to 68 atoms): 30 to 344 s each on 16 vCPUs (AMD EPYC).", "r²SCAN+rVV10 levels of a slab (68 atoms): 61 s on 16 vCPUs (Intel Xeon).", "r²SCAN+rVV10 relaxation of a metal's crystal and slab, 4 runs (32 atoms): 96 to 417 s each on 16 vCPUs (AMD EPYC, Intel Xeon)."]}